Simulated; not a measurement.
{"formula": "Pd2Au3Bi4", "space_group": "C2/m", "property": "plasma frequency and Fermi velocity", "method": {"name": "r²SCAN", "program": "The DFT code and BoltzTraP2 26.3.1", "known_error": "In our tests on 28 metals, its plasma frequencies missed the measured ones by 13% in the median and were mostly too high, most of all in the magnets Fe and FeSn, at 1.7 and 2.6 times the measured."}, "notes": ["BoltzTraP2 interpolated the bands from 2118 irreducible k-points. The sums over the Fermi surface are at 300 K, without spin–orbit coupling. The plasma frequency is Drude's, unscreened. All electrons are taken to have one mean free path λ, which isn't calculated. Correlations that make electrons heavier are left out."], "values": {"plasma_frequency_eV": 4.5, "rms_fermi_velocity_1e5_m_per_s": 6.75, "resistivity_times_mean_free_path_1e-16_ohm_m2": 17.5, "lowest_plasma_frequency_eV": 3.67, "highest_plasma_frequency_eV": 5.19, "resistivity_times_mean_free_path_along_best_axis_1e-16_ohm_m2": 13.5, "resistivity_times_mean_free_path_along_worst_axis_1e-16_ohm_m2": 25.2}, "structure": {"cell": {"a": 15.526, "b": 4.286, "c": 6.703, "beta": 110.58}, "sites": [["Pd", "4i", 0.3902, 0, 0.0449], ["Au", "2a", 0, 0, 0], ["Au", "4i", 0.0926, 0, 0.6688], ["Bi", "4i", 0.227, 0, 0.1672], ["Bi", "4i", 0.421, 0, 0.6374]], "relaxed_in": "r²SCAN", "starting_structure": "a calculated one from the Alexandria database"}, "ground_state": {"method": "r²SCAN", "program": "dft", "energy_above_hull_meV_per_atom": 90, "magnetic_order": "none"}, "notes_on_the_results": {"notes": ["The plasma frequency is 5.19 eV along b, 4.51 at 8° from c and 3.67 at 8° from the normal to the bc plane, with a root mean square of 4.50. On their own k-mesh, these sums have 0.39 states per eV and atom at the Fermi level.", "The resistivity times λ is 13.5 × 10⁻¹⁶ Ω m² along b, 17.4 at 9° from the normal to the ab plane and 25.2 at 9° from a, with a harmonic mean of 17.5."]}, "run_times": {"this_property": ["r²SCAN single point with band energies, 8 runs (9 atoms, 243 k-points): from 14 s (bands at 112 k-points) to 1.9 min (bands at 320 k-points) on 16 vCPUs (AMD EPYC), summing to 4.4 min.", "BoltzTraP2, band interpolation and Boltzmann transport, 4 runs (9 atoms, 6 bands): from 6 s (112 irreducible k-points) to 27 s (2,118 irreducible k-points) on 4 vCPUs (AMD EPYC), summing to 50 s.", "Together these used 74 vCPU-minutes."]}}